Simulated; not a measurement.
{"formula": "Y2Ag5Zn5", "space_group": "Pmmm", "property": "plasma frequency and Fermi velocity", "method": {"name": "r²SCAN", "program": "The DFT code and BoltzTraP2 26.3.1", "known_error": "In our tests on 28 metals, its plasma frequencies missed the measured ones by 13% in the median and were mostly too high, most of all in the magnets Fe and FeSn, at 1.7 and 2.6 times the measured."}, "notes": ["BoltzTraP2 interpolated the bands from 2820 irreducible k-points. The sums over the Fermi surface are at 300 K, without spin–orbit coupling. The plasma frequency is Drude's, unscreened. All electrons are taken to have one mean free path λ, which isn't calculated. Correlations that make electrons heavier are left out."], "values": {"plasma_frequency_eV": 5.13, "rms_fermi_velocity_1e5_m_per_s": 6.27, "resistivity_times_mean_free_path_1e-16_ohm_m2": 12.9, "lowest_plasma_frequency_eV": 4.7, "highest_plasma_frequency_eV": 5.89, "resistivity_times_mean_free_path_along_best_axis_1e-16_ohm_m2": 10.5, "resistivity_times_mean_free_path_along_worst_axis_1e-16_ohm_m2": 14.8}, "structure": {"cell": {"a": 4.479, "b": 5.247, "c": 9.335}, "sites": [["Y", "1a", 0, 0, 0], ["Y", "1g", 0, 0.5, 0.5], ["Ag", "1d", 0.5, 0, 0.5], ["Ag", "2q", 0, 0, 0.3235], ["Ag", "2r", 0, 0.5, 0.166], ["Zn", "1f", 0.5, 0.5, 0], ["Zn", "4v", 0.5, 0.2502, 0.2456]], "relaxed_in": "r²SCAN", "starting_structure": "a calculated one from the Alexandria database"}, "ground_state": {"method": "r²SCAN", "program": "dft", "energy_above_hull_meV_per_atom": 27, "magnetic_order": "none"}, "notes_on_the_results": {"notes": ["The plasma frequency is 5.89 eV along a, 4.73 along c and 4.70 along b, with a root mean square of 5.13. On their own k-mesh, these sums have 0.47 states per eV and atom at the Fermi level.", "The resistivity times λ is 10.5 × 10⁻¹⁶ Ω m² along a, 14.3 along b and 14.8 along c, with a harmonic mean of 12.9."]}, "run_times": {"this_property": ["r²SCAN single point with band energies, 12 runs (12 atoms, 210 k-points): from 10 s (bands at 72 k-points) to 35 s (bands at 940 k-points) on 16 vCPUs (AMD EPYC), summing to 4.9 min.", "BoltzTraP2, band interpolation and Boltzmann transport, 5 runs (12 atoms, 8 bands): from 5 s (72 irreducible k-points) to 59 s (2,820 irreducible k-points) on 4 vCPUs (AMD EPYC), summing to 88 s.", "Together these used 85 vCPU-minutes."]}}